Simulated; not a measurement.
{"formula": "KEuS2", "space_group": "R-3m", "property": "orbital make-up of the electronic states", "method": {"name": "r²SCAN+rVV10, with Löwdin's projections of the states", "program": "our DFT code", "known_error": "In our tests on 61 crystals, our DFT code and VASP agreed within 0.05 eV on a centre and 1 point on a share nine times in ten, but another choice of orbitals often changes a share by 10 to 60% of itself, and typically moves a centre by 0.1 eV, or by 0.3 for an early metal's d and 0.7 for a metal's p."}, "notes": ["Our DFT code projects the states on free atoms' orbitals, made orthogonal by Löwdin's method, and our own script averages over energy, so counts and shares are approximate.", "A shell's centre is the mean energy of the middle 80% of its filled states, over all its element's atoms, and its marks are the means around their 10% and 90% points. Its count includes its share of the bonds, so a formally empty shell has one too.", "Energies are from the Fermi level, and states are counted down to −12 eV, or −17 for K 3p, Eu 5d and S 3p. A shell may have gaps between its marks, so its centre is a mean and needn't be a level. Weight in a distant band can pull a mark far out, and the centre too.", "Densities of states are of both spins, and are converged to about 5%, except beside narrow peaks and in dips. Those at the Fermi level are averaged over about 0.1 eV, so beside a steep edge they take in its tail.", "The empty d shell of K isn't projected on, though those of Ca, Sr and Ba are. So the other atoms' figures take in part of that weight, and can read up to about a fifth higher than they would beside one of those three.", "The rest of the states lies in shells that aren't named, such as most elements' outer s, or in no orbital, as between the atoms. Most metals' empty p shells aren't projected on, so their neighbours' counts and shares take in part of that weight.", "The d shell of Eu is wide enough to take in part of the neighbours' states, so its weight in the filled states and at the Fermi level can be too high.", "These states are calculated without spin–orbit coupling, which would split Eu 4f.", "The remaining notes are on the crystal's structure and ground state.", "r²SCAN can make the volume of a compound of divalent Eu 5% too small. It also binds trivalent Eu too weakly, by about 0.6 eV for each Eu atom beyond its usual error, in our test against measurement."], "caution": "The crystal's structure or ground state is in some doubt; see the notes after the results.", "structure": {"cell": {"a": 4.16, "c": 21.511}, "sites": [["K", "3a", 0, 0, 0], ["Eu", "3b", 0, 0, 0.5], ["S", "6c", 0, 0, 0.2352]], "relaxed_in": "r²SCAN+rVV10", "starting_structure": "a measured one from the Crystallography Open Database"}, "values": {"filled_shells": {"K 3p": {"electrons_per_atom": 6.0, "centre_eV": -12.92, "lower_mark_eV": -13.1, "upper_mark_eV": -12.6}, "Eu 5d": {"electrons_per_atom": 1.8, "centre_eV": null, "lower_mark_eV": null, "upper_mark_eV": -1.2}, "Eu 4f": {"electrons_per_atom": 6.4, "centre_eV": -0.97, "lower_mark_eV": -1.5, "upper_mark_eV": -0.5}, "S 3p": {"electrons_per_atom": 4.8, "centre_eV": -1.54, "lower_mark_eV": -2.4, "upper_mark_eV": -0.7}}, "states_at_the_fermi_level_per_eV_per_atom": 0.66, "mean_states_per_eV_per_atom_in_ranges_from_the_fermi_level": {"−1.5 to 0 eV": 1.81, "−0.3 to 0 eV": 0.35, "0 to 0.3 eV": 0.61, "0 to 1.5 eV": 0.17}, "shares_at_the_fermi_level_percent": {"Eu 4f": 68, "S 3p": 29, "Eu 5d": 1, "the rest": 2}, "states_at_the_fermi_level_per_eV_per_atom_of_its_element": {"Eu 5d": 0.035, "Eu 4f": 1.77, "S 3p": 0.39}}, "ground_state": {"method": "r²SCAN+rVV10", "program": "our DFT code", "energy_above_hull_meV_per_atom": 20, "magnetic_order": "ferromagnetic", "kind_of_order_is_decided_in_this_method": false}, "notes_on_the_results": {"notes": ["Part of Eu 5d lies far down, among the s bands, which pull its lower mark down to −11.2 eV, and can pull its centre too, which comes out at −3.43 eV, so neither is given as a value.", "Within 1.5 eV of the Fermi level the density of states, per eV and atom and averaged over about 0.1 eV, is highest (3.47) at the lower end of that range. Within 1.5 eV of the Fermi level it is lowest (0.000) at the upper end of that range.", "The remaining notes are on the crystal's structure and ground state.", "Its Eu has a moment of about 6 μB, which marks it as trivalent, or nearly so. The real trivalent ion has no moment in its ground state, since its orbital moment, which is left out here, cancels its spin. r²SCAN+rVV10 also puts its one empty majority-spin 4f level at or just above the Fermi level, which closes any real gap or makes it far too narrow.", "The magnetic order is undecided, since the lowest states are too close to rank with confidence.", "r²SCAN puts europium's filled 4f states too high, which often closes a gap, and then makes its magnetic order unreliable. In that functional the crystal's electrons nearly fill whole bands, so the real one may well be a semiconductor.", "r²SCAN+rVV10 can choose the wrong magnetic order in a metal."]}, "run_times": {"this_property": ["Our DFT code, r²SCAN+rVV10 single point with density of states (4 atoms, 10×10×10 k-mesh, 19×19×19 k-mesh for the density of states, spin-polarised): 36 s on 16 vCPUs (AMD EPYC)."]}}